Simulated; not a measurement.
{"subject": "a clean grain boundary", "material": "TiO2 (rutile)", "boundary": "(211) twin boundary", "method": "Plane-wave PAW DFT in our DFT code, at 0 K, without vibrations or spin–orbit coupling. The cell is a periodic bicrystal of 114 atoms, with two equivalent boundaries about 16 Å apart. r²SCAN relaxed its atoms (to 0.01 eV/Å, from a shaken start in place of the program's test for saddles) and its third vector, with the other two held at r²SCAN's bulk lattice. The boundary's energy is the bicrystal's excess over the perfect crystal, on the same k-points in the plane. The work of separation is the energy to part one boundary into two faces in the same repeat, so it has no plastic work and no larger reconstruction. The faces are as the cut leaves them, and may keep part of the boundary. r²SCAN relaxed the faces on a coarser mesh, and their energy is on the bicrystal's. The values in HSE06 and PBEsol are single points on r²SCAN's structures, scaled evenly to each method's own bulk volume. The bicrystal's mesh has 10 k-points (8 in HSE06), a Gaussian smearing of 0.01 eV is extrapolated to none, and the smooth cutoff's middle is 540 eV in r²SCAN, 510 eV in HSE06 and 510 eV in PBEsol. The search for lower electronic states was on for these energies.", "search": "Potentials only proposed the structures. 1,426 trials, many with annealing, varied the grains' slide and the boundary's number of atoms, in repeats of up to 2 coincidence cells, at the crystal's own composition. Most ran on the learned potential NEP89, and the learned potential PET-MAD ranked the best. The first two searches, which were independent, ended on the same energy. r²SCAN relaxed 4 candidates, and this is the lowest that ended soundly, or the simplest within 0.003 J/m² plus 0.7% of it. The cut is the weakest that the potential found among 46 flat and wavy ones, with the two weakest compared in r²SCAN.", "lab_check": "Too few measurements could be compared to pass or fail our energies of oxides' boundaries. The mean error of r²SCAN was 0.83 J/m² for 2 loosely measured polycrystals, MgO and Al₂O₃ (45% of their size). Two or three ordered boundaries stood for each.", "our_tests": "These are of samples from all our crystals. Of 62 boundaries searched again, about three times as long and from other seeds, 4 fell by 3 to 5% in energy and no other by over 1%. In 30, grains 1.7 times as thick changed the energy by 1.3% on average (at most 6.5%), and the excess volume by 0.03 Å (10% of its mean). Relaxing 13 again, with no symmetry and the program's own tolerances and test for saddles, left 12 within 0.5%, while one grain of the other transformed. On six, VASP's r²SCAN was within 3% of our DFT code's in the work of separation, and in the energy within 4%, or 0.003 J/m² for a twin of 0.02.", "doubts": ["Its work of separation is an upper bound, as a larger repeat or a further search may find a weaker cut.", "Some of these results are doubtful; see the notes after them."], "geometry": {"relation": "The upper grain is the lower one turned by 180° about the boundary's normal.", "disorientation_deg": 78, "lower_grain's_directions": {"x": "[01-1]"}, "r²SCAN_lattice_constants_A": [4.596, 4.596, 2.953], "in_series": ["twins by 180° about the boundary's normal"]}, "boundary_energy_J_m2": {"r²SCAN": 0.652, "HSE06": 0.685, "PBEsol": 0.601}, "work_of_separation_J_m2": {"r²SCAN": 1.71, "HSE06": 1.39, "PBEsol": 1.52}, "agreement": "The methods agree on the sign of the boundary's energy, and span 13% of r²SCAN's value. The methods agree on the sign of the work of separation, and span 19% of r²SCAN's value.", "r²SCAN_plain_faces": {"about": "r²SCAN relaxed the perfect crystal's slab, 14 Å thick or more and in its smallest repeat, at the flat cut on this plane that the potential found weakest. Where the grains' planes differ, it's the mean of their two slabs. Those faces may be polar, and then lie far above the reconstructed ones that a real crystal would have. The work to those faces is the work of that cleaving less the boundary's energy.", "work_of_cleaving_the_perfect_crystal_J_m2": 2.41, "work_of_separation_to_those_faces_J_m2": 1.76}, "r²SCAN_form": {"about": "A bond joins unlike atoms within 2.48 Å, so any between like atoms go uncounted. An atom is disturbed if its nearest shells, of twelve or more atoms, lie, as a root mean square, over a tenth of the shortest bond from their places in either grain. A hole's radius is the distance from its middle to the nearest nucleus. Counts are for one boundary.", "excess_volume_A3_per_A2": -0.02, "repeat_in_coincidence_cells": 1, "repeat's_area_A2": 37.0, "the_boundary's_plane_is": "a mirror", "disturbed_atoms_per_nm2": 54.1, "net_bonds_missing_per_nm2": 0.0, "bonds_cut_in_separation_per_nm2": 16.2, "shortest_distances_A": {"bicrystal": {"O–O": 2.5, "O–Ti": 1.74, "Ti–Ti": 2.94}, "bulk": {"O–O": 2.54, "O–Ti": 1.95, "Ti–Ti": 2.95}}, "roomiest_hole's_radius_A": {"bicrystal": 2.0, "bulk": 1.82}}, "r²SCAN_sites": {"about": "The 12 most disturbed of the boundary's unlike sites, and then the bulk's.", "columns": ["element", "height_over_the_boundary_A", "in_each_repeat", "bonds", "shortest_bond_A", "mean_bond_A", "voronoi_volume_A3", "bader_charge_e"], "rows": [["O", 0.0, 1, 2, 1.74, 1.78, 11.2, -1.01], ["Ti", 0.0, 1, 6, 1.82, 1.97, 8.0, 2.35], ["O", 0.01, 1, 4, 2.06, 2.12, 12.3, -1.32], ["O", 0.0, 1, 3, 1.86, 1.94, 10.9, -1.14], ["Ti", 0.0, 1, 6, 1.74, 1.98, 7.8, 2.33], ["O", 0.0, 1, 3, 1.89, 1.99, 12.6, -1.2], ["O", 1.52, 2, 3, 1.89, 1.96, 11.9, -1.19], ["O", 1.33, 2, 3, 1.84, 1.98, 11.5, -1.16], ["O", 1.91, 2, 3, 1.88, 1.96, 11.4, -1.17], ["Ti", 1.81, 2, 6, 1.86, 1.96, 7.6, 2.37], ["Ti", 1.62, 2, 6, 1.84, 2.0, 8.1, 2.35], ["O", 3.16, 2, 3, 1.95, 1.97, 11.9, -1.19], ["Ti", "bulk", null, 6, 1.95, 1.96, 7.6, 2.38], ["O", "bulk", null, 3, 1.95, 1.96, 11.8, -1.19]]}, "band_edges_eV": {"about": "The bicrystal's levels are of its sampled k-points alone, which can miss their extremes by tenths of an eV, and a level within about 0.05 eV of an edge can't be told from it. The grains' edges are the perfect crystal's, aligned by the potentials at the atoms in their middles, and where the grains differ, the edge nearer to midgap is taken, and their offset alone narrows the cell's gap. A level beyond its edge, or a gap wider than the crystal's, comes from that sampling or the thin grains, and means only that no level was found in the gap there.", "r²SCAN": {"gap": 2.37, "the_perfect_crystal's_gap": 2.22, "highest_filled_level_over_the_valence_edge": -0.06, "lowest_empty_level_over_the_conduction_edge": 0.09}, "HSE06": {"gap": 3.56, "the_perfect_crystal's_gap": 3.41, "highest_filled_level_over_the_valence_edge": -0.07, "lowest_empty_level_over_the_conduction_edge": 0.09}, "PBEsol": {"gap": 2.0, "the_perfect_crystal's_gap": 1.86, "highest_filled_level_over_the_valence_edge": -0.06, "lowest_empty_level_over_the_conduction_edge": 0.09}}, "r²SCAN_other_forms": [{"repeat_in_coincidence_cells": 2, "boundary_energy_J_m2": 0.842, "excess_volume_A3_per_A2": 0.37}, {"repeat_in_coincidence_cells": 1, "boundary_energy_J_m2": 0.894, "excess_volume_A3_per_A2": 0.11}], "r²SCAN_structure": {"about": "The relaxed bicrystal, in Cartesian Å. One boundary lies at z = 16.02, and the other at about 1.", "cell": [[5.463, 0.0, 0.0], [2.271, 6.769, 0.0], [1.586, -1.822, 32.005]], "atoms": ["O 3.72 0.41 0.85", "Ti 6.35 5.05 0.85", "O 3.56 3.19 0.86", "O 6.28 3.31 0.86", "O 1.16 0.64 0.86", "Ti 5.18 1.86 0.86", "O 4.78 5.23 2.18", "O 2.06 5.03 2.37", "Ti 2.32 0.26 2.48", "Ti 3.59 3.65 2.66", "O 4.94 2.35 2.76", "O 2.28 2.26 3.04", "O 0.89 0.28 3.68", "O 3.61 0.05 4.02", "Ti 7.33 5.55 4.18", "Ti 6.31 2.15 4.25", "O 3.43 4.39 4.44", "O 6.17 4.07 4.66", "O 4.71 2.14 5.45", "O 1.97 1.80 5.76", "Ti 3.56 0.65 5.90", "Ti 4.63 4.01 5.92", "O 7.34 6.24 6.04", "O 4.61 5.91 6.40", "O 3.12 3.97 7.11", "O 5.86 3.65 7.44", "Ti 3.08 5.88 7.57", "Ti 1.95 2.46 7.63", "O 3.48 1.29 7.74", "O 6.21 0.97 8.10", "O 6.99 5.80 8.77", "O 4.26 5.48 9.13", "Ti 5.79 4.31 9.24", "Ti 4.65 0.89 9.30", "O 1.87 3.12 9.43", "O 4.61 2.80 9.76", "O 3.12 0.86 10.47", "O 5.86 0.53 10.83", "Ti 3.10 2.75 10.95", "Ti 4.17 6.12 10.98", "O 5.77 4.96 11.11", "O 3.03 4.62 11.42", "O 7.03 2.70 12.21", "O 4.31 2.38 12.43", "Ti 6.89 4.61 12.62", "Ti 5.87 1.22 12.69", "O 1.85 -0.05 12.85", "O 4.57 -0.28 13.19", "O 5.46 4.51 13.83", "O 2.79 4.42 14.11", "Ti 4.15 3.12 14.22", "Ti 3.14 -0.26 14.39", "O 5.68 1.74 14.50", "O 2.95 1.54 14.69", "Ti 8.02 4.91 16.01", "O 4.30 -0.64 16.01", "O 6.92 3.46 16.02", "O 4.17 3.58 16.02", "Ti 6.85 1.72 16.02", "O 1.74 -0.41 16.02", "O 2.95 1.54 17.34", "O 5.68 1.74 17.54", "Ti 3.12 -0.26 17.64", "Ti 4.15 3.13 17.82", "O 2.79 4.42 17.92", "O 5.46 4.51 18.20", "O 4.57 -0.27 18.84", "O 1.85 -0.05 19.18", "Ti 5.85 1.23 19.34", "Ti 6.90 4.63 19.40", "O 4.31 2.38 19.60", "O 7.02 2.70 19.83", "O 3.03 4.62 20.60", "O 5.77 4.97 20.92", "Ti 1.91 -0.65 21.04", "Ti 3.07 2.76 21.09", "O 5.85 0.53 21.20", "O 3.11 0.86 21.56", "O 4.61 2.80 22.27", "O 7.33 3.12 22.60", "Ti 4.67 0.90 22.72", "Ti 5.78 4.31 22.79", "O 1.98 -1.29 22.90", "O 4.71 -0.97 23.26", "O 6.21 0.97 23.93", "O 3.47 1.29 24.29", "Ti 6.26 -0.91 24.44", "Ti 7.39 2.47 24.44", "O 5.85 3.65 24.59", "O 3.11 3.98 24.95", "O 2.34 -0.86 25.62", "O 5.07 -0.53 25.98", "Ti 3.54 0.64 26.09", "Ti 4.65 4.05 26.16", "O 7.45 1.82 26.27", "O 4.71 2.15 26.61", "O 6.20 4.09 27.31", "O 3.47 4.42 27.68", "Ti 6.25 2.19 27.78", "Ti 5.13 -1.17 27.84", "O 3.55 -0.02 27.95", "O 6.29 0.32 28.27", "O 7.76 2.25 29.05", "O 5.01 2.57 29.28", "Ti 2.42 0.32 29.48", "Ti 3.47 3.72 29.53", "O 7.47 4.99 29.70", "O 2.48 -1.55 30.04", "O 3.86 0.43 30.68", "O 6.53 0.53 30.95", "Ti 5.17 1.82 31.05", "Ti 3.93 -1.56 31.24", "O 3.64 3.21 31.34", "O 6.37 3.40 31.53"]}, "notes_on_the_results": {"doubts": ["In our r²SCAN runs a stack of (101) twins, which is the α-PbO₂ structure, lies below rutile, so a boundary can gain by growing it."]}, "run_times": ["search for the boundary's low forms, on the learned potential NEP89 (in LAMMPS) and the learned potential PET-MAD, 2 runs: 1,249 to 1,316 s each on 16 vCPUs (AMD EPYC).", "r²SCAN relaxation of the bulk, in our DFT code (6 atoms): 9 s on 16 vCPUs (AMD EPYC).", "r²SCAN relaxation of one form of the boundary, with single points of it and of the perfect crystal, in our DFT code, 4 runs (108 to 210 atoms): 113 to 387 s each on 16 vCPUs (Intel Xeon).", "r²SCAN single points of the bicrystal and the perfect crystal, in our DFT code, 2 runs (108 to 114 atoms): 241 to 709 s each on 16 vCPUs (Intel Xeon).", "search for the weakest cut, on the learned potential PET-MAD (114 atoms): 160 s on 16 vCPUs (Intel Xeon).", "r²SCAN relaxation and single point of the cleaved cell, in our DFT code, 3 runs (54 to 114 atoms): 68 to 1,087 s each on 16 vCPUs (AMD EPYC, Intel Xeon).", "HSE06 relaxation of the bulk, in our DFT code (6 atoms): 50 s on 16 vCPUs (AMD EPYC).", "HSE06 single points of the bicrystal and the perfect crystal, in our DFT code (114 atoms): 75 s on one H100.", "HSE06 single point of the cleaved cell, in our DFT code (114 atoms): 63 s on one H100.", "PBEsol relaxation of the bulk, in our DFT code (6 atoms): 7 s on 16 vCPUs (AMD EPYC).", "PBEsol single points of the bicrystal and the perfect crystal, in our DFT code (114 atoms): 99 s on 16 vCPUs (Intel Xeon).", "PBEsol single point of the cleaved cell, in our DFT code (114 atoms): 206 s on 16 vCPUs (Intel Xeon).", "r²SCAN single points of the bicrystal and the perfect crystal, in our DFT code (210 atoms): 501 s on 32 vCPUs (Intel Xeon).", "search for the perfect crystal's weakest flat cut, on the learned potential PET-MAD (54 atoms): 60 s on 8 vCPUs (AMD EPYC)."]}